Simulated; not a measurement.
{"formula": "Ba2Ca(PO4)2", "space_group": "C2/m", "property": "Seebeck coefficient against doping and temperature", "of": {"carriers": "holes"}, "method": {"name": "Boltzmann equation at a constant relaxation time, on r²SCAN's bands with spin–orbit coupling", "program": "The DFT code and BoltzTraP2 26.3.1", "known_error": "In our only tests with gaps over 1 eV in r²SCAN, on three oxides and TiCoSb, whose gaps reach 2.2 eV, it fell short of all 14 measured coefficients, typically by a third."}, "notes": ["BoltzTraP2 interpolated the bands from 104 k-points that symmetry leaves distinct, and misses further points near the edges by about 1 meV.", "Each mass is that of one parabolic band with as many holes and the same conductivity or Seebeck coefficient.", "The values without an axis are for grains of all orientations side by side. In so low a symmetry the axes are the conductivity's principal ones, which are found anew at each doping and temperature.", "While one sign of carrier conducts, the coefficient depends on how the relaxation time changes with energy, and not on its length. The second set of values has scattering in proportion to the density of states, which in doped crystals missed measurements by more, nearly always falling short, and sometimes had the wrong sign.", "Doping only moves the Fermi level in the static crystal's bands, which is crude at 10²¹ per cm³. Phonon drag and polarons are left out, and whether the crystal can be so doped or so heated isn't calculated.", "The remaining notes are on the crystal's structure and ground state.", "The gap in r²SCAN is typically 20 to 30% too narrow, by our tests."], "caution": "Some of these results are doubtful; see the notes after them.", "structure": {"cell": {"a": 12.39, "b": 5.45, "c": 6.821, "beta": 104.79}, "sites": [["Ba", "4i", 0.3267, 0, 0.287], ["Ca", "2a", 0, 0, 0], ["P", "4i", 0.3517, 0, 0.7916], ["O", "4i", 0.2373, 0, 0.6348], ["O", "4i", 0.4473, 0, 0.6856], ["O", "8j", 0.141, 0.2702, 0.0716]], "relaxed_in": "r²SCAN", "starting_structure": "a calculated one, made by putting other elements into a structure from the Materials Project or the Crystallography Open Database and relaxing it with the learned potential PET-OMat"}, "values": {"net_doping_per_cm3": [1e+18, 1e+19, 1e+20, 1e+21], "seebeck_coefficient_microvolt_per_K": {"300 K": [738, 540, 344, 159], "600 K": [806, 608, 409, 212], "900 K": [843, 645, 446, 249]}, "seebeck_coefficient_with_scattering_by_density_of_states_microvolt_per_K": {"300 K": [674, 476, 282, 118], "600 K": [771, 572, 375, 184], "900 K": [815, 617, 418, 223]}, "seebeck_coefficient_by_axis_microvolt_per_K": {"best conducting": {"300 K": [760, 562, 364, 173], "600 K": [807, 608, 410, 209], "900 K": [832, 633, 435, 235]}, "second": {"300 K": [731, 533, 336, 146], "600 K": [812, 614, 416, 223], "900 K": [868, 669, 471, 277]}, "third": {"300 K": [693, 495, 299, 125], "600 K": [794, 596, 399, 210], "900 K": [848, 649, 451, 257]}}, "conductivity_over_relaxation_time_1e18_per_ohm_m_s": {"300 K": [0.0046, 0.046, 0.45, 4.0], "600 K": [0.0032, 0.032, 0.32, 3.0], "900 K": [0.0025, 0.025, 0.24, 2.3]}, "conductivity_over_relaxation_time_by_axis_1e18_per_ohm_m_s": {"best conducting": {"300 K": [0.0076, 0.076, 0.76, 7.3], "600 K": [0.0059, 0.059, 0.58, 5.5], "900 K": [0.0044, 0.044, 0.43, 4.1]}, "second": {"300 K": [0.0031, 0.031, 0.31, 2.6], "600 K": [0.0021, 0.021, 0.21, 2.0], "900 K": [0.0017, 0.017, 0.17, 1.7]}, "third": {"300 K": [0.0031, 0.031, 0.29, 2.0], "600 K": [0.0017, 0.017, 0.17, 1.5], "900 K": [0.0013, 0.013, 0.13, 1.2]}}, "fermi_level_below_the_valence_band_top_eV": {"300 K": [-0.16, -0.1, -0.04, 0.03], "600 K": [-0.38, -0.26, -0.14, -0.02], "900 K": [-0.62, -0.44, -0.26, -0.08]}, "conductivity_mass_in_electron_masses": {"300 K": [6.1, 6.1, 6.2, 7.1], "600 K": [8.7, 8.7, 8.8, 9.4], "900 K": [11, 11, 12, 12]}, "seebeck_mass_in_electron_masses": {"300 K": [6.7, 6.7, 6.7, 6.7], "600 K": [5.6, 5.6, 5.6, 5.3], "900 K": [5.0, 5.0, 5.0, 4.8]}, "highest_power_factor_over_relaxation_time_1e10_W_per_m_K2_s": {"300 K": 10, "600 K": 13, "900 K": 14}, "doping_at_that_power_factor_per_cm3": {"300 K": 9e+20, "600 K": 1e+21, "900 K": 1e+21}, "seebeck_coefficient_at_that_power_factor_microvolt_per_K": {"300 K": 168, "600 K": 212, "900 K": 249}, "gap_of_these_bands_eV": 4.47}, "ground_state": {"method": "r²SCAN", "program": "dft", "energy_above_hull_meV_per_atom": 60, "magnetic_order": "none"}, "notes_on_the_results": {"notes": ["The holes are so heavy that they may hop rather than move in bands, which the calculation assumes.", "The bands have a gap of 4.47 eV, against a gap of 4.47 eV without spin–orbit coupling.", "Within 0.3 eV of their top, the valence bands have maxima at the zone-boundary point k = (0.5, 0.5, −0.5) (2 valleys), at a point near k = (0.56, 0, −0.4) (2 valleys, 0.16 eV lower), at a point near k = (0.33, 0, 0.37) (2 valleys, 0.22 eV lower) and at a point near k = (0.99, 0.37, 0) (2 valleys, 0.25 eV lower). Here k is in the reciprocal axes of the conventional cell. Valleys with a barrier of under 15 meV between them count as one.", "The highest power factor is sought among the dopings of 10¹⁷ to 10²¹ per cm³ that give the coefficient the carriers' own sign, and leave the Fermi level within 0.5 eV of the gap. At 600 and 900 K it is still rising at one of those limits."]}, "run_times": {"this_property": ["r²SCAN+SOC single point with band energies, 3 runs (13 atoms, 48 k-points): from 13 s (bands at 5 k-points) to 40 s (bands at 82 k-points) on 16 vCPUs (Intel Xeon), summing to 77 s.", "BoltzTraP2, band interpolation and Boltzmann transport (13 atoms, 8 bands, 104 irreducible k-points): 5 s on 4 vCPUs (AMD EPYC).", "BoltzTraP2, band interpolation and search for valleys (13 atoms, 8 bands, 104 irreducible k-points): 3 s on 4 vCPUs (AMD EPYC).", "Together these used 21 vCPU-minutes."]}}